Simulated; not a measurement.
{"formula": "MoO3", "space_group": "Pna2_1", "property": "point defect", "of": {"defect": "O vacancy", "site": ["O", "4a", 0.2512, 0.7711, 0.5362]}, "method": {"name": "r²SCAN supercell at one k-point, searched from several starting structures in PBEsol, corrected for its size, and set against HSE06's band edges", "program": "VASP 6.6.1, with our DFT code for the band edges and the permittivity, and pydefect 0.10.1 for the correction", "known_error": "Seven anion vacancies' levels were 0.6 eV from measured ones on average; formation energies were 0.5 eV off for Schottky and Frenkel pairs, nearly all in halides, and a like calculation of neutral oxygen vacancies was 0.8 eV off."}, "notes": ["In such a compound of Mo, HSE06's gap may be too wide as well as too narrow, and the levels' depths err with it. The edges' error also passes into the formation energies of charged states, and of those with a shallow or localised carrier.", "The remaining notes are on the crystal's structure and ground state.", "The gap in r²SCAN is typically 20 to 30% too narrow, by our tests."], "caution": "Some of these results are doubtful; see the notes after them.", "values": {"host_band_gap_eV": 3.08, "stable_charges": [2, 1], "further_charges_may_be_stable": true, "transition_levels": [{"charges": "+2/+1", "above_valence_band_eV": null, "below_conduction_band_eV": null}], "formation_energy_with_fermi_level_at_valence_band_top_eV": {"+2": -4.0, "+1": null}, "formation_energy_with_fermi_level_in_mid_gap_eV": -0.92, "growth_for_these_energies": {"favours_the_defect": "most", "chemical_potentials_from_elements_at_0_K_eV": {"O": -1.23}, "in_equilibrium_with": ["solid Mo₉O₂₆ from the Materials Project"]}, "opposite_growth": {"chemical_potentials_from_elements_at_0_K_eV": {"O": -1.1}, "in_equilibrium_with": ["O₂ gas at 1000 K and 1 bar"], "adds_to_formation_energy_eV": 0.13}, "unpaired_electrons": {"+2": 0, "+1": 1}}, "structure": {"cell": {"a": 5.587, "b": 5.423, "c": 7.164}, "sites": [["Mo", "4a", 0.0834, 0.006, 0], ["O", "4a", 0.0083, 0.9309, 0.2479], ["O", "4a", 0.1987, 0.2867, 0.4594], ["O", "4a", 0.2512, 0.7711, 0.5362]], "relaxed_in": "r²SCAN", "starting_structure": "a calculated one from the Alexandria database"}, "ground_state": {"method": "r²SCAN", "program": "our DFT code", "energy_above_hull_meV_per_atom": 0, "magnetic_order": "none"}, "notes_on_the_results": {"notes": ["Charges from +2 to 0 were calculated, in a supercell of 64 atoms whose images lie 10.6 Å apart. There, at one mean-value k-point, away from Γ, VASP relaxed seven defect structures with PBEsol, and then, with r²SCAN, the best at each charge that the defect held. A relaxation stops, often at its first step in the second functional, once it is predicted to gain under 4 meV more in the first or 8 meV in the second, and that gain is counted. One that runs out of steps may have up to 50 meV left. The size correction (after Kumagai and Oba) uses a static permittivity of 10 to 125 by axis. Of three sites it is on the one that is lowest at a charge of +2, by 0.02 and 1.02 eV in PBEsol. Its other charges were started only there, and on another site its levels may differ.", "Aligned by the mean electrostatic potential, HSE06's valence-band top lies 0.65 eV below r²SCAN's, and its conduction-band bottom 0.24 eV above r²SCAN's, whose gap is 2.19 eV with the supercell's settings. Unless it is said below, a deep level stays put while those edges move, so its depth changes by that edge's shift.", "It isn't known whether the defect can turn negative.", "At a charge of +2, its nearest Mo (at first 1.73 Å away) moves about 0.65 Å outwards. At a charge of +1 the defect has the localised electron. 44% of its orbital is on one Mo, with 24% in all on three more Mo nearby. The first Mo's 6 bonds to O, of 1.70 to 2.19 Å, change by between −0.03 and +0.06 Å. Farther out, three O at 4.20 to 4.67 Å move most, by 0.15 Å.", "The following capture's numbers are only for information, and aren't settled, since the energy of one of its two charges isn't. At a charge of +1 the defect can capture a hole from the valence-band top, which frees 2.39 eV. The atoms then move, by 2.4 amu^½ Å in mass-weighted distance, and give 0.75 eV to phonons, so the emission peaks at 1.64 eV. Of that relaxation, 0.50 eV is the correction for the cell's size, mostly for the ions' polarisation beyond it. The motion and its forces are only those within the cell. By the forces that set off that motion, the phonons' mean energy is 92 meV, and so the Huang–Rhys factor is 8.2. That makes the band 0.62 eV wide at half its height in the cold, and 0.64 eV at 300 K. The two states' parabolas cross 0.89 eV up, which is the classical barrier to capture without light. Any error in HSE06's gap passes into these energies.", "These further numbers aren't settled. A state at a charge of 0 isn't counted, since this method can't put a further, loosely held electron on the same footing as the trapped first one. If it is counted, then by r²SCAN's own states, at +2, +1 and 0, without the trapped one, (+1/0) lies 0.25 eV inside the conduction band. A carrier in a wide orbital is counted from its band edge there, and moves with it from r²SCAN to HSE06. The energy of so spread an electron depends on the cell. At its one k-point, the perfect crystal's lowest empty level lies 0.35 eV above the conduction-band bottom.", "At a charge of +1 the electron is loosely trapped. In our tests such ones came out up to 1.1 eV deeper than in HSE06, so that charge's energy and levels aren't settled. Whether a charge more negative than +1 is stable isn't known, since that turns on an energy that this method can't give.", "These numbers aren't settled, and are only for information. With the Fermi level at the valence-band top, the formation energy came out at −1.61 eV at a charge of +1 and 1.45 eV or less at 0. A bound isn't a run's energy, but that of the next charge with a weakly bound carrier added. A localised carrier's energy is from an orbital of the distorted cell without it, and moves with its band edge from r²SCAN to HSE06. Counted from the valence-band top, the runs put the level (+2/+1) at 2.39 eV.", "O₂ is taken as no richer than at 1000 K and 1 bar, and all else is at 0 K. With the Fermi level less than 2.00 eV above the valence-band top its energy is below zero, so it would form until it had pushed the Fermi level back."]}, "run_times": {"this_property": ["Our DFT code, r²SCAN single point (16 atoms, 48 k-points): 8 s on 4 vCPUs (AMD EPYC).", "Our DFT code, HSE06 single point with band energies (16 atoms, 54 k-points, bands at 3 k-points): 83 s on 16 vCPUs (AMD EPYC).", "Our DFT code, r²SCAN single point with band energies (16 atoms, 96 k-points, bands at 4 k-points): 16 s on 4 vCPUs (AMD EPYC).", "Our DFT code, r²SCAN DFPT Γ-point phonons, permittivity and Born charges with their ground state (16 atoms, 72 k-points, further k-points of its own for the field's response): 51 s on 16 vCPUs (AMD EPYC).", "Our DFT code, r²SCAN DFPT Γ-point phonons with their ground state (16 atoms, 280 k-points): 91 s on 16 vCPUs (AMD EPYC).", "pydefect, finite-size charge corrections, 11 runs: 2 to 4 s each on 4 vCPUs, summing to 28 s.", "Its runs, timed or not, include those on the perfect crystal, and any on an element, but not those behind its hull of competing phases."]}}